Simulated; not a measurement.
{"formula": "Sc4S3", "space_group": "Cmmm", "property": "phonon spectrum", "method": {"name": "harmonic phonons by finite displacements in r²SCAN", "program": "The DFT code for the forces and phonopy 4.13 for the interpolation, with our own scripts for the force constants and sums", "known_error": "In our tests on crystals that r²SCAN makes metals without moments, the entropy at 298 K was typically 2% from the measured one and at worst 13% too low (13 crystals), the highest optical frequency at Γ, without any longitudinal shift, typically 4% and at worst 14% (14), and the zone's boundary wasn't tested."}, "notes": ["The force constants are from frozen waves at 8 distinct wavevectors, on a superlattice that is at least 14 Å across.", "The electrons are smeared by 0.15 eV, which weakens any anomaly that comes from the Fermi surface.", "The sums over the modes are given whether or not the crystal survives to each temperature, and leave out anharmonicity, thermal expansion and the electrons' part.", "The k-points can move a metal's low modes far: in our tests a denser mesh raised one by half in one metal, and made a large imaginary one real in another.", "An instability that the Fermi surface causes between the calculated wavevectors could be missed, as could a weak one to a uniform strain.", "The Debye temperature is that of a Debye spectrum with the same mean frequency, and can lie far from the usual one, which rests on the sound waves.", "The dispersion's lines are in the reciprocal axes of the conventional cell, and run from Γ up to the wave that doubles the primitive cell. A point with * is interpolated, which is least sure for the lowest branches, and can make a real mode imaginary.", "Wavevectors q are in the reciprocal axes of the conventional cell. After ≡ comes the shortest equivalent one."], "structure": {"cell": {"a": 7.232, "b": 10.189, "c": 3.638}, "sites": [["Sc", "4g", 0.2498, 0, 0], ["Sc", "4j", 0, 0.2501, 0.5], ["S", "2c", 0.5, 0, 0.5], ["S", "4e", 0.25, 0.25, 0]], "relaxed_in": "r²SCAN", "starting_structure": "a calculated one from the Alexandria database"}, "values": {"has_imaginary_modes": false, "highest_frequency_cm-1": 379, "optical_frequencies_at_gamma_cm-1": [124, 142, 146, 161, 171, 192, 198, 217, 231, 298, 300, 323, 333, 338, 351, 356, 360, 379], "frequencies_at_zone_boundary_cm-1": {"q = (1/2, 1/2, 0)": [73, 93, 128, 143, 145, 162, 163, 168, 178, 179, 182, 196, 323, 330, 330, 335, 338, 341, 343, 358, 363], "q = (1, 0, 0) ≡ (0, 1, 0)": [79, 97, 109, 109, 131, 133, 152, 161, 183, 209, 211, 222, 291, 303, 323, 340, 341, 344, 349, 358, 376], "q = (0, 0, 1/2)": [93, 128, 129, 147, 154, 167, 171, 173, 175, 201, 214, 246, 283, 325, 327, 335, 338, 347, 360, 365, 377], "q = (1/2, 1/2, 1/2)": [120, 130, 146, 152, 157, 162, 172, 176, 178, 185, 187, 205, 316, 328, 333, 335, 338, 348, 352, 362, 363], "q = (1, 0, 1/2)": [121, 131, 135, 142, 145, 153, 161, 174, 178, 195, 217, 240, 296, 308, 318, 324, 339, 343, 367, 372, 374]}, "dispersion_cm-1": {"(ζ, 0, 0)": {"ζ = 0": [0, 0, 0, 124, 142, 146, 161, 171, 192, 198, 217, 231, 298, 300, 323, 333, 338, 351, 356, 360, 379], "ζ = 1/4*": [41, 47, 71, 128, 138, 144, 166, 174, 192, 192, 196, 230, 301, 313, 326, 330, 337, 349, 352, 356, 378], "ζ = 1/2*": [77, 88, 105, 131, 148, 153, 155, 169, 171, 178, 194, 228, 300, 323, 334, 335, 337, 341, 347, 349, 377], "ζ = 3/4*": [98, 106, 107, 115, 115, 150, 156, 159, 186, 193, 199, 224, 294, 316, 322, 339, 344, 344, 346, 353, 376], "ζ = 1": [79, 97, 109, 109, 131, 133, 152, 161, 183, 209, 211, 222, 291, 303, 323, 340, 341, 344, 349, 358, 376]}, "(0, ζ, 0)": {"ζ = 0": [0, 0, 0, 124, 142, 146, 161, 171, 192, 198, 217, 231, 298, 300, 323, 333, 338, 351, 356, 360, 379], "ζ = 1/4*": [26, 30, 58, 130, 139, 146, 162, 169, 190, 202, 215, 219, 299, 312, 322, 334, 337, 348, 357, 362, 373], "ζ = 1/2*": [51, 55, 97, 126, 141, 153, 166, 166, 182, 186, 209, 220, 301, 319, 322, 337, 343, 343, 359, 360, 365], "ζ = 3/4*": [75, 76, 109, 121, 127, 151, 157, 163, 183, 199, 210, 215, 302, 305, 323, 339, 340, 349, 349, 359, 372], "ζ = 1": [79, 97, 109, 109, 131, 133, 152, 161, 183, 209, 211, 222, 291, 303, 323, 340, 341, 344, 349, 358, 376]}, "(0, 0, ζ)": {"ζ = 0": [0, 0, 0, 124, 142, 146, 161, 171, 192, 198, 217, 231, 298, 300, 323, 333, 338, 351, 356, 360, 379], "ζ = 1/8*": [38, 53, 80, 126, 145, 155, 164, 171, 186, 192, 202, 233, 300, 313, 329, 333, 337, 351, 351, 357, 379], "ζ = 1/4*": [73, 97, 123, 139, 154, 165, 165, 177, 177, 177, 190, 238, 299, 331, 334, 339, 341, 341, 348, 351, 378], "ζ = 3/8*": [94, 119, 121, 151, 161, 162, 165, 172, 182, 196, 198, 244, 292, 326, 327, 339, 339, 346, 356, 358, 377], "ζ = 1/2": [93, 128, 129, 147, 154, 167, 171, 173, 175, 201, 214, 246, 283, 325, 327, 335, 338, 347, 360, 365, 377]}}, "density_of_states": {"bin_width_cm-1": 20, "percent_of_modes": [0, 0, 1, 1, 3, 5, 8, 9, 14, 9, 5, 2, 0, 0, 1, 7, 15, 13, 8]}, "mean_frequency_cm-1": 235, "mean_frequency_by_element_cm-1": {"Sc": 193, "S": 292}, "debye_temperature_of_the_mean_frequency_K": 451, "widest_gap_cm-1": 37, "branch_groups": [{"branches": 12, "range_cm-1": [0, 246], "kinetic_energy_percent": {"Sc": 83, "S": 17}}, {"branches": 9, "range_cm-1": [283, 379], "kinetic_energy_percent": {"S": 77, "Sc": 23}}], "zero_point_energy_meV_per_atom": 43.8, "vibrational_free_energy_meV_per_atom": {"50 K": 44, "100 K": 42, "200 K": 29, "298 K": 7, "600 K": -101, "1000 K": -303}, "vibrational_entropy_J_per_K_mol_atoms": {"50 K": 1.4, "100 K": 6.4, "200 K": 17.3, "298 K": 25.6, "600 K": 42.0, "1000 K": 54.5}, "isochoric_heat_capacity_J_per_K_mol_atoms": {"50 K": 3.8, "100 K": 11.4, "200 K": 19.4, "298 K": 22.1, "600 K": 24.2, "1000 K": 24.7}, "isochoric_specific_heat_at_298_K_J_per_g_K": 0.562, "mean_on_site_force_constant_N_per_m": {"Sc": 114, "S": 176}, "rms_displacement_along_one_axis_at_298_K_Å": {"Sc": 0.086, "S": 0.076}, "rms_displacement_along_one_axis_at_0_K_Å": {"Sc": 0.048, "S": 0.047}, "rms_displacement_by_axis_at_298_K_Å": {"Sc": {"a": 0.084, "b": 0.086, "c": 0.087}, "S": {"a": 0.079, "b": 0.076, "c": 0.074}}}, "ground_state": {"method": "r²SCAN", "program": "dft", "energy_above_hull_meV_per_atom": 10, "magnetic_order": "none"}, "notes_on_the_results": {"notes": ["The zone's boundary is listed only where a wave doubles the cell. The softest mode there has 75% of its kinetic energy on Sc and 25% on S. S moves furthest."]}, "run_times": {"this_property": ["r²SCAN single point (7 atoms, 768 k-points): 43 s on 4 vCPUs (Intel Xeon).", "r²SCAN single point, 49 runs: from 20 s (7 atoms, 768 k-points) to 4.2 min (28 atoms, 192 k-points) on 16 vCPUs (Intel Xeon), summing to 72 min.", "phonopy, phonon spectrum and thermal properties from given force constants (7 atoms): 2 s on 4 vCPUs (AMD EPYC).", "phonopy, phonon density of states from given force constants (7 atoms): 1 s on 4 vCPUs (AMD EPYC).", "phonopy, phonon dispersion from given force constants (7 atoms): 2 s on 4 vCPUs (AMD EPYC).", "Together these used 19 vCPU-hours."]}}